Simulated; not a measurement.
{"material": "amorphous Y₀.₈Zn₀.₂O₁.₄ on GaN", "family": "amorphous insulators on GaN and silicon carbide", "design": {"channel": "GaN", "host": "Y", "guest": "Zn", "share": 0.2, "nitrogen": 0}, "what": "one periodic stack of amorphous Y₀.₈Zn₀.₂O₁.₄ and GaN(0001), with two interfaces", "formula": "Ga120Y36Zn9H18N120O72", "method": "Quenched from the melt with the learned potential PET-MAD, and partly relaxed in r²SCAN with the channel's inner planes held. The barriers use this stack's line-up, HSE06 edges for the channel, and dielectric-dependent PBE0 edges for the vibrating glass. The channel is two mirrored halves, whose backs are capped with hydrogen and face each other across a gap.", "check_against_measurements": {"summary": "Barriers for holes were compared with 18 photoemission values from three groups, mostly of simple oxides on GaN. A change of insulator within one group's values was 0.63 eV off, against 1.03 eV for predicting no change, but among the metal oxides alone it was hardly better than predicting no change. Barriers for electrons failed the same check (1.6 eV off, no better than no change), and oxynitrides, the interface's own dipole and the other properties are unchecked.", "properties": {"barrier for holes": {"bar": "missed, with an error in a change of 0.63 eV, where 0.5 was allowed and predicting no change gives 1.03", "least_change_taken_as_resolved": "0.65 eV"}}, "failed": {"barrier for electrons": "an error in a change of 1.63 eV, against a bar of 0.50 and 1.60 for predicting no change"}}, "known_limit": "Against 12 measured cases on GaN and SiC, ten of this method's conduction edges were within about 0.8 eV, as often high as low. MgO's was about 3 eV too low, and that of an oxide of Al and Ti 1.5 eV too high. So a change in the barrier for electrons between insulators was no better than predicting none.", "caveats": ["By our own rule, a cell is partly crystallised if its cations' strongest Bragg peak is over half a perfect crystal's. Glassy ones have 0.15 to 0.4 of it, and some lie between.", "The hybrid's gaps of these glasses can miss those of real films by about 2 eV either way. Silica's is 9.9 eV against a measured 8.9 (Afanas'ev and Stesmans, 2000), and MgO's barriers on GaN are 2.3 eV for holes and 0.1 for electrons, against a measured 1.2 and 2.8 (Supardan and colleagues, 2019)."], "quench_ps": 13.8, "partly_crystallised": false, "strongest_bragg_peak_of_the_cations": 0.265, "barriers_ev": {"electrons": 0.831, "holes": 1.343}, "r2scan_gap_at_one_k_point_ev": 2.154, "largest_force_left_ev_angstrom": 1.027, "structure_from_learned_potential": {"lattice_angstrom": [[9.567, 5.524, 0.0], [-9.567, 5.524, 0.0], [0.0, 0.0, 45.844]], "sites_fractional": [["Ga", 0.9961, 0.4981, 0.6122], ["Ga", 0.1654, 0.8337, 0.6131], ["Ga", 0.005, 0.0046, 0.6147], ["Ga", 0.1661, 0.3327, 0.6112], ["Ga", 0.335, 0.6632, 0.6126], ["Ga", 0.337, 0.1739, 0.6134], ["Ga", 0.5033, 0.4982, 0.6123], ["Ga", 0.67, 0.8352, 0.6036], ["Ga", 0.5013, 0.0009, 0.6128], ["Ga", 0.6684, 0.3368, 0.6118], ["Ga", 0.8389, 0.6747, 0.6156], ["Ga", 0.8364, 0.1686, 0.6121], ["N", 0.1686, 0.6666, 0.5991], ["N", 0.3347, 0.002, 0.5994], ["N", 0.1689, 0.1673, 0.5981], ["N", 0.3367, 0.5, 0.5979], ["N", 0.5003, 0.8335, 0.5982], ["N", 0.5027, 0.3339, 0.5973], ["N", 0.6703, 0.6679, 0.5985], ["N", 0.8372, 0.0024, 0.5977], ["N", 0.6675, 0.1672, 0.5985], ["N", 0.8332, 0.5062, 0.5985], ["N", 0.0014, 0.8369, 0.5988], ["N", 0.9997, 0.3344, 0.5974], ["Ga", 0.1665, 0.6667, 0.5561], ["Ga", 0.333, 0.0005, 0.5563], ["Ga", 0.1672, 0.1664, 0.5558], ["Ga", 0.3337, 0.4998, 0.5556], ["Ga", 0.4979, 0.8333, 0.5546], ["Ga", 0.4999, 0.3326, 0.5553], ["Ga", 0.6676, 0.6642, 0.555], ["Ga", 0.8367, 0.0027, 0.5547], ["Ga", 0.6668, 0.167, 0.5558], ["Ga", 0.8334, 0.5012, 0.556], ["Ga", 0.9999, 0.8337, 0.5563], ["Ga", 0.0003, 0.334, 0.5553], ["N", 0.0, 0.5, 0.5414], ["N", 0.1667, 0.8333, 0.5414], ["N", 0.0, 0.0, 0.5414], ["N", 0.1667, 0.3333, 0.5414], ["N", 0.3333, 0.6667, 0.5414], ["N", 0.3333, 0.1667, 0.5414], ["N", 0.5, 0.5, 0.5414], ["N", 0.6667, 0.8333, 0.5414], ["N", 0.5, 0.0, 0.5414], ["N", 0.6667, 0.3333, 0.5414], ["N", 0.8333, 0.6667, 0.5414], ["N", 0.8333, 0.1667, 0.5414], ["Ga", 0.0, 0.5, 0.4987], ["Ga", 0.1667, 0.8333, 0.4987], ["Ga", 0.0, 0.0, 0.4987], ["Ga", 0.1667, 0.3333, 0.4987], ["Ga", 0.3333, 0.6667, 0.4987], ["Ga", 0.3333, 0.1667, 0.4987], ["Ga", 0.5, 0.5, 0.4987], ["Ga", 0.6667, 0.8333, 0.4987], ["Ga", 0.5, 0.0, 0.4987], ["Ga", 0.6667, 0.3333, 0.4987], ["Ga", 0.8333, 0.6667, 0.4987], ["Ga", 0.8333, 0.1667, 0.4987], ["N", 0.1667, 0.6667, 0.4848], ["N", 0.3333, 1.0, 0.4848], ["N", 0.1667, 0.1667, 0.4848], ["N", 0.3333, 0.5, 0.4848], ["N", 0.5, 0.8333, 0.4848], ["N", 0.5, 0.3333, 0.4848], ["N", 0.6667, 0.6667, 0.4848], ["N", 0.8333, 1.0, 0.4848], ["N", 0.6667, 0.1667, 0.4848], ["N", 0.8333, 0.5, 0.4848], ["N", 0.0, 0.8333, 0.4848], ["N", 1.0, 0.3333, 0.4848], ["Ga", 0.1667, 0.6667, 0.4421], ["Ga", 0.3333, 1.0, 0.4421], ["Ga", 0.1667, 0.1667, 0.4421], ["Ga", 0.3333, 0.5, 0.4421], ["Ga", 0.5, 0.8333, 0.4421], ["Ga", 0.5, 0.3333, 0.4421], ["Ga", 0.6667, 0.6667, 0.4421], ["Ga", 0.8333, 1.0, 0.4421], ["Ga", 0.6667, 0.1667, 0.4421], ["Ga", 0.8333, 0.5, 0.4421], ["Ga", 0.0, 0.8333, 0.4421], ["Ga", 1.0, 0.3333, 0.4421], ["N", 0.0, 0.5, 0.4281], ["N", 0.1667, 0.8333, 0.4281], ["N", 0.0, 0.0, 0.4281], ["N", 0.1667, 0.3333, 0.4281], ["N", 0.3333, 0.6667, 0.4281], ["N", 0.3333, 0.1667, 0.4281], ["N", 0.5, 0.5, 0.4281], ["N", 0.6667, 0.8333, 0.4281], ["N", 0.5, 0.0, 0.4281], ["N", 0.6667, 0.3333, 0.4281], ["N", 0.8333, 0.6667, 0.4281], ["N", 0.8333, 0.1667, 0.4281], ["Ga", 0.0, 0.5, 0.3854], ["Ga", 0.1667, 0.8333, 0.3854], ["Ga", 0.0, 0.0, 0.3854], ["Ga", 0.1667, 0.3333, 0.3854], ["Ga", 0.3333, 0.6667, 0.3854], ["Ga", 0.3333, 0.1667, 0.3854], ["Ga", 0.5, 0.5, 0.3854], ["Ga", 0.6667, 0.8333, 0.3854], ["Ga", 0.5, 0.0, 0.3854], ["Ga", 0.6667, 0.3333, 0.3854], ["Ga", 0.8333, 0.6667, 0.3854], ["Ga", 0.8333, 0.1667, 0.3854], ["N", 0.1667, 0.6667, 0.3714], ["N", 0.3333, 1.0, 0.3714], ["N", 0.1667, 0.1667, 0.3714], ["N", 0.3333, 0.5, 0.3714], ["N", 0.5, 0.8333, 0.3714], ["N", 0.5, 0.3333, 0.3714], ["N", 0.6667, 0.6667, 0.3714], ["N", 0.8333, 1.0, 0.3714], ["N", 0.6667, 0.1667, 0.3714], ["N", 0.8333, 0.5, 0.3714], ["N", 0.0, 0.8333, 0.3714], ["N", 1.0, 0.3333, 0.3714], ["H", 0.3333, 1.0, 0.3492], ["H", 0.1667, 0.1667, 0.3492], ["H", 0.3333, 0.5, 0.3492], ["H", 0.5, 0.8333, 0.3492], ["H", 0.6667, 0.6667, 0.3492], ["H", 0.6667, 0.1667, 0.3492], ["H", 0.8333, 0.5, 0.3492], ["H", 0.0, 0.8333, 0.3492], ["H", 1.0, 0.3333, 0.3492], ["Ga", 0.0003, 0.4981, 0.0016], ["Ga", 0.17, 0.8305, 0.9982], ["Ga", 0.9963, 0.9987, 0.9973], ["Ga", 0.1658, 0.3303, 0.0003], ["Ga", 0.3314, 0.6669, 0.9996], ["Ga", 0.3289, 0.1598, 0.0004], ["Ga", 0.5003, 0.4963, 0.0017], ["Ga", 0.6651, 0.8358, 0.9975], ["Ga", 0.502, 0.0082, 0.0003], ["Ga", 0.6734, 0.3447, 0.0], ["Ga", 0.8324, 0.6697, 0.9994], ["Ga", 0.8287, 0.1686, 0.998], ["N", 0.1681, 0.6662, 0.0143], ["N", 0.3314, 0.9965, 0.0145], ["N", 0.1618, 0.1624, 0.0137], ["N", 0.3322, 0.5, 0.0135], ["N", 0.4995, 0.8357, 0.0125], ["N", 0.498, 0.3289, 0.014], ["N", 0.6655, 0.6694, 0.0134], ["N", 0.8309, 0.0003, 0.0119], ["N", 0.6687, 0.1734, 0.0141], ["N", 0.8387, 0.5086, 0.015], ["N", 0.0031, 0.8365, 0.0121], ["N", 0.9984, 0.3294, 0.0139], ["Ga", 0.1672, 0.6672, 0.0566], ["Ga", 0.3329, 0.9991, 0.0566], ["Ga", 0.1655, 0.1655, 0.0563], ["Ga", 0.3328, 0.5001, 0.0565], ["Ga", 0.5003, 0.8337, 0.0559], ["Ga", 0.4999, 0.3321, 0.0566], ["Ga", 0.6672, 0.6678, 0.0563], ["Ga", 0.8333, 0.0002, 0.0555], ["Ga", 0.6676, 0.1679, 0.0564], ["Ga", 0.834, 0.5014, 0.057], ["Ga", 0.0011, 0.8343, 0.0555], ["Ga", 0.9994, 0.3322, 0.0564], ["N", 0.0, 0.5, 0.0706], ["N", 0.1667, 0.8333, 0.0706], ["N", 0.0, 0.0, 0.0706], ["N", 0.1667, 0.3333, 0.0706], ["N", 0.3333, 0.6667, 0.0706], ["N", 0.3333, 0.1667, 0.0706], ["N", 0.5, 0.5, 0.0706], ["N", 0.6667, 0.8333, 0.0706], ["N", 0.5, 0.0, 0.0706], ["N", 0.6667, 0.3333, 0.0706], ["N", 0.8333, 0.6667, 0.0706], ["N", 0.8333, 0.1667, 0.0706], ["Ga", 0.0, 0.5, 0.1133], ["Ga", 0.1667, 0.8333, 0.1133], ["Ga", 0.0, 0.0, 0.1133], ["Ga", 0.1667, 0.3333, 0.1133], ["Ga", 0.3333, 0.6667, 0.1133], ["Ga", 0.3333, 0.1667, 0.1133], ["Ga", 0.5, 0.5, 0.1133], ["Ga", 0.6667, 0.8333, 0.1133], ["Ga", 0.5, 0.0, 0.1133], ["Ga", 0.6667, 0.3333, 0.1133], ["Ga", 0.8333, 0.6667, 0.1133], ["Ga", 0.8333, 0.1667, 0.1133], ["N", 0.1667, 0.6667, 0.1273], ["N", 0.3333, 1.0, 0.1273], ["N", 0.1667, 0.1667, 0.1273], ["N", 0.3333, 0.5, 0.1273], ["N", 0.5, 0.8333, 0.1273], ["N", 0.5, 0.3333, 0.1273], ["N", 0.6667, 0.6667, 0.1273], ["N", 0.8333, 1.0, 0.1273], ["N", 0.6667, 0.1667, 0.1273], ["N", 0.8333, 0.5, 0.1273], ["N", 0.0, 0.8333, 0.1273], ["N", 1.0, 0.3333, 0.1273], ["Ga", 0.1667, 0.6667, 0.17], ["Ga", 0.3333, 1.0, 0.17], ["Ga", 0.1667, 0.1667, 0.17], ["Ga", 0.3333, 0.5, 0.17], ["Ga", 0.5, 0.8333, 0.17], ["Ga", 0.5, 0.3333, 0.17], ["Ga", 0.6667, 0.6667, 0.17], ["Ga", 0.8333, 1.0, 0.17], ["Ga", 0.6667, 0.1667, 0.17], ["Ga", 0.8333, 0.5, 0.17], ["Ga", 0.0, 0.8333, 0.17], ["Ga", 1.0, 0.3333, 0.17], ["N", 0.0, 0.5, 0.1839], ["N", 0.1667, 0.8333, 0.1839], ["N", 0.0, 0.0, 0.1839], ["N", 0.1667, 0.3333, 0.1839], ["N", 0.3333, 0.6667, 0.1839], ["N", 0.3333, 0.1667, 0.1839], ["N", 0.5, 0.5, 0.1839], ["N", 0.6667, 0.8333, 0.1839], ["N", 0.5, 0.0, 0.1839], ["N", 0.6667, 0.3333, 0.1839], ["N", 0.8333, 0.6667, 0.1839], ["N", 0.8333, 0.1667, 0.1839], ["Ga", 0.0, 0.5, 0.2266], ["Ga", 0.1667, 0.8333, 0.2266], ["Ga", 0.0, 0.0, 0.2266], ["Ga", 0.1667, 0.3333, 0.2266], ["Ga", 0.3333, 0.6667, 0.2266], ["Ga", 0.3333, 0.1667, 0.2266], ["Ga", 0.5, 0.5, 0.2266], ["Ga", 0.6667, 0.8333, 0.2266], ["Ga", 0.5, 0.0, 0.2266], ["Ga", 0.6667, 0.3333, 0.2266], ["Ga", 0.8333, 0.6667, 0.2266], ["Ga", 0.8333, 0.1667, 0.2266], ["N", 0.1667, 0.6667, 0.2406], ["N", 0.3333, 1.0, 0.2406], ["N", 0.1667, 0.1667, 0.2406], ["N", 0.3333, 0.5, 0.2406], ["N", 0.5, 0.8333, 0.2406], ["N", 0.5, 0.3333, 0.2406], ["N", 0.6667, 0.6667, 0.2406], ["N", 0.8333, 1.0, 0.2406], ["N", 0.6667, 0.1667, 0.2406], ["N", 0.8333, 0.5, 0.2406], ["N", 0.0, 0.8333, 0.2406], ["N", 1.0, 0.3333, 0.2406], ["H", 0.3333, 1.0, 0.2628], ["H", 0.1667, 0.1667, 0.2628], ["H", 0.3333, 0.5, 0.2628], ["H", 0.5, 0.8333, 0.2628], ["H", 0.6667, 0.6667, 0.2628], ["H", 0.6667, 0.1667, 0.2628], ["H", 0.8333, 0.5, 0.2628], ["H", 0.0, 0.8333, 0.2628], ["H", 1.0, 0.3333, 0.2628], ["Y", 0.3434, 0.4551, 0.6779], ["Zn", 0.5225, 0.3364, 0.6767], ["Zn", 0.8703, 0.5782, 0.8187], ["O", 0.4785, 0.6362, 0.7056], ["Y", 0.1471, 0.9633, 0.9327], ["O", 0.6712, 0.9604, 0.839], ["Y", 0.9141, 0.4521, 0.7506], ["Y", 0.2055, 0.762, 0.8683], ["Y", 0.612, 0.6124, 0.7374], ["Zn", 0.5511, 0.336, 0.7733], ["O", 0.9749, 0.9939, 0.9541], ["O", 0.3567, 0.192, 0.6536], ["O", 0.8356, 0.1602, 0.6518], ["O", 0.1736, 0.9753, 0.7131], ["O", 0.6007, 0.0437, 0.9004], ["O", 0.8772, 0.5975, 0.7766], ["Y", 0.5054, 0.8213, 0.6851], ["O", 0.3606, 0.2043, 0.7836], ["O", 0.0064, 0.6522, 0.7111], ["O", 0.9914, 0.2716, 0.9037], ["O", 0.6299, 0.6329, 0.8956], ["O", 0.8483, 0.6964, 0.6559], ["O", 0.8205, 0.8026, 0.7306], ["O", 0.3215, 0.7885, 0.8224], ["Zn", 0.5167, 0.952, 0.8613], ["O", 0.9493, 0.3594, 0.7923], ["Y", 0.9204, 0.8057, 0.7753], ["O", 0.4785, 0.6971, 0.7607], ["Y", 0.7283, 0.2167, 0.8137], ["O", 0.6946, 0.0526, 0.7784], ["O", 0.8665, 0.7652, 0.8269], ["O", 0.66, 0.0027, 0.7121], ["O", 0.4867, 0.626, 0.8255], ["Y", 0.5247, 0.8352, 0.7965], ["Y", 0.5701, 0.0934, 0.7441], ["O", 0.1478, 0.6046, 0.7606], ["Y", 0.9503, 0.4285, 0.8694], ["O", 0.2094, 0.1462, 0.9008], ["Y", 0.3655, 0.3826, 0.8116], ["O", 0.0921, 0.5905, 0.9014], ["O", 0.1852, 0.8195, 0.9579], ["Y", 0.3638, 0.1245, 0.874], ["O", 0.495, 0.0944, 0.8374], ["Y", 0.1562, 0.6408, 0.6764], ["O", 0.1624, 0.3348, 0.6507], ["O", 0.9082, 0.9777, 0.8733], ["O", 0.8452, 0.3214, 0.7086], ["Y", 0.325, 0.0109, 0.6779], ["O", 0.6491, 0.8254, 0.9555], ["O", 0.2288, 0.4173, 0.7838], ["Y", 0.1499, 0.2692, 0.8721], ["Y", 0.6393, 0.4464, 0.8782], ["Y", 0.2883, 0.5293, 0.7418], ["O", 0.4177, 0.3519, 0.8565], ["Y", 0.7949, 0.7984, 0.9259], ["O", 0.9913, 0.074, 0.7757], ["Y", 0.0045, 0.2541, 0.6841], ["O", 0.5669, 0.5068, 0.7827], ["O", 0.5172, 0.491, 0.6516], ["O", 0.1665, 0.3175, 0.9593], ["O", 0.3046, 0.3434, 0.723], ["O", 0.1605, 0.4726, 0.7015], ["Y", 0.1849, 0.1389, 0.744], ["O", 0.6749, 0.3382, 0.6524], ["Y", 0.8092, 0.9932, 0.7453], ["Y", 0.8232, 0.5201, 0.6817], ["O", 0.3382, 0.6654, 0.9568], ["O", 0.7129, 0.3913, 0.9615], ["Y", 0.8, 0.0847, 0.8843], ["O", 0.8202, 0.1708, 0.9573], ["Zn", 0.9844, 0.172, 0.9444], ["O", 0.9699, 0.7809, 0.9041], ["O", 0.2931, 0.9382, 0.9019], ["O", 0.6386, 0.4697, 0.7087], ["Y", 0.1613, 0.483, 0.9323], ["O", 0.7985, 0.4152, 0.9018], ["O", 0.7492, 0.4092, 0.84], ["O", 0.4963, 0.4867, 0.9614], ["O", 0.33, 0.8225, 0.7036], ["O", 0.9781, 0.4943, 0.652], ["O", 0.5109, 0.2721, 0.9069], ["Zn", 0.9924, 0.8617, 0.865], ["O", 0.1633, 0.8304, 0.6534], ["Y", 0.431, 0.6004, 0.8718], ["O", 0.9918, 0.0944, 0.715], ["Y", 0.6614, 0.2196, 0.9344], ["O", 0.6871, 0.2902, 0.7689], ["Y", 0.3623, 0.3137, 0.9336], ["O", 0.1157, 0.1881, 0.8276], ["O", 0.8378, 0.692, 0.959], ["Y", 0.4029, 0.8707, 0.9312], ["Zn", 0.497, 0.6435, 0.9486], ["O", 0.5045, 0.1595, 0.7047], ["O", 0.8793, 0.2218, 0.8475], ["O", 0.037, 0.6067, 0.8389], ["O", 0.1399, 0.9193, 0.7726], ["Y", 0.1693, 0.564, 0.8088], ["Y", 0.682, 0.1732, 0.6779], ["O", 0.0011, 0.0156, 0.6539], ["Y", 0.3056, 0.987, 0.8059], ["O", 0.7418, 0.8384, 0.7876], ["Y", 0.9706, 0.8816, 0.6882], ["O", 0.2031, 0.474, 0.8503], ["Zn", 0.0495, 0.257, 0.7949], ["O", 0.0184, 0.4976, 0.962], ["O", 0.4, 0.9335, 0.7685], ["O", 0.2976, 0.1347, 0.961], ["O", 0.1798, 0.9381, 0.8476], ["O", 0.5052, 0.988, 0.6535], ["O", 0.3072, 0.4472, 0.9055], ["Y", 0.1986, 0.8071, 0.741], ["O", 0.4052, 0.7753, 0.8844], ["Y", 0.8785, 0.9956, 0.824], ["Y", 0.921, 0.5793, 0.9349], ["Zn", 0.6637, 0.6647, 0.8116], ["O", 0.5106, 0.0378, 0.9607], ["O", 0.3493, 0.6607, 0.6531]]}, "structure_after_r2scan": {"lattice_angstrom": [[9.567, 5.524, 0.0], [-9.567, 5.524, 0.0], [0.0, 0.0, 45.844]], "sites_fractional": [["Ga", 0.9957, 0.4956, 0.6124], ["Ga", 0.1646, 0.8346, 0.6132], ["Ga", 0.0028, 0.0023, 0.6154], ["Ga", 0.166, 0.3313, 0.6119], ["Ga", 0.3359, 0.6627, 0.6126], ["Ga", 0.3365, 0.1731, 0.6135], ["Ga", 0.5033, 0.4978, 0.6131], ["Ga", 0.6703, 0.8345, 0.6037], ["Ga", 0.4996, 0.9997, 0.6131], ["Ga", 0.6671, 0.3349, 0.6119], ["Ga", 0.8376, 0.6708, 0.6147], ["Ga", 0.8353, 0.167, 0.6124], ["N", 0.1685, 0.6664, 0.5997], ["N", 0.3341, 0.0015, 0.5994], ["N", 0.1674, 0.1655, 0.5986], ["N", 0.3364, 0.499, 0.5983], ["N", 0.5003, 0.8332, 0.5983], ["N", 0.5023, 0.334, 0.5975], ["N", 0.6694, 0.6664, 0.5984], ["N", 0.8372, 0.0021, 0.5978], ["N", 0.6665, 0.1658, 0.5987], ["N", 0.833, 0.5029, 0.5984], ["N", 0.0003, 0.8355, 0.5987], ["N", 0.9998, 0.3327, 0.5977], ["Ga", 0.1664, 0.6667, 0.5563], ["Ga", 0.333, 0.0006, 0.5563], ["Ga", 0.1669, 0.1661, 0.5561], ["Ga", 0.3336, 0.4994, 0.5558], ["Ga", 0.498, 0.8335, 0.5547], ["Ga", 0.4999, 0.3328, 0.5555], ["Ga", 0.6673, 0.6639, 0.555], ["Ga", 0.8369, 0.0029, 0.5548], ["Ga", 0.6667, 0.1668, 0.5559], ["Ga", 0.8333, 0.5006, 0.5559], ["Ga", 0.9999, 0.8339, 0.5563], ["Ga", 0.0004, 0.3337, 0.5555], ["N", 0.0, 0.5, 0.5414], ["N", 0.1667, 0.8333, 0.5414], ["N", 0.0, 0.0, 0.5414], ["N", 0.1667, 0.3333, 0.5414], ["N", 0.3333, 0.6667, 0.5414], ["N", 0.3333, 0.1667, 0.5414], ["N", 0.5, 0.5, 0.5414], ["N", 0.6667, 0.8333, 0.5414], ["N", 0.5, 0.0, 0.5414], ["N", 0.6667, 0.3333, 0.5414], ["N", 0.8333, 0.6667, 0.5414], ["N", 0.8333, 0.1667, 0.5414], ["Ga", 0.0, 0.5, 0.4987], ["Ga", 0.1667, 0.8333, 0.4987], ["Ga", 0.0, 0.0, 0.4987], ["Ga", 0.1667, 0.3333, 0.4987], ["Ga", 0.3333, 0.6667, 0.4987], ["Ga", 0.3333, 0.1667, 0.4987], ["Ga", 0.5, 0.5, 0.4987], ["Ga", 0.6667, 0.8333, 0.4987], ["Ga", 0.5, 0.0, 0.4987], ["Ga", 0.6667, 0.3333, 0.4987], ["Ga", 0.8333, 0.6667, 0.4987], ["Ga", 0.8333, 0.1667, 0.4987], ["N", 0.1667, 0.6667, 0.4848], ["N", 0.3333, 1.0, 0.4848], ["N", 0.1667, 0.1667, 0.4848], ["N", 0.3333, 0.5, 0.4848], ["N", 0.5, 0.8333, 0.4848], ["N", 0.5, 0.3333, 0.4848], ["N", 0.6667, 0.6667, 0.4848], ["N", 0.8333, 1.0, 0.4848], ["N", 0.6667, 0.1667, 0.4848], ["N", 0.8333, 0.5, 0.4848], ["N", 0.0, 0.8333, 0.4848], ["N", 1.0, 0.3333, 0.4848], ["Ga", 0.1667, 0.6667, 0.4421], ["Ga", 0.3333, 1.0, 0.4421], ["Ga", 0.1667, 0.1667, 0.4421], ["Ga", 0.3333, 0.5, 0.4421], ["Ga", 0.5, 0.8333, 0.4421], ["Ga", 0.5, 0.3333, 0.4421], ["Ga", 0.6667, 0.6667, 0.4421], ["Ga", 0.8333, 1.0, 0.4421], ["Ga", 0.6667, 0.1667, 0.4421], ["Ga", 0.8333, 0.5, 0.4421], ["Ga", 0.0, 0.8333, 0.4421], ["Ga", 1.0, 0.3333, 0.4421], ["N", 0.0, 0.5, 0.4281], ["N", 0.1667, 0.8333, 0.4281], ["N", 0.0, 0.0, 0.4281], ["N", 0.1667, 0.3333, 0.4281], ["N", 0.3333, 0.6667, 0.4281], ["N", 0.3333, 0.1667, 0.4281], ["N", 0.5, 0.5, 0.4281], ["N", 0.6667, 0.8333, 0.4281], ["N", 0.5, 0.0, 0.4281], ["N", 0.6667, 0.3333, 0.4281], ["N", 0.8333, 0.6667, 0.4281], ["N", 0.8333, 0.1667, 0.4281], ["Ga", 0.0, 0.5, 0.3854], ["Ga", 0.1667, 0.8333, 0.3854], ["Ga", 0.0, 0.0, 0.3854], ["Ga", 0.1667, 0.3333, 0.3854], ["Ga", 0.3333, 0.6667, 0.3854], ["Ga", 0.3333, 0.1667, 0.3854], ["Ga", 0.5, 0.5, 0.3854], ["Ga", 0.6667, 0.8333, 0.3854], ["Ga", 0.5, 0.0, 0.3854], ["Ga", 0.6667, 0.3333, 0.3854], ["Ga", 0.8333, 0.6667, 0.3854], ["Ga", 0.8333, 0.1667, 0.3854], ["N", 0.1667, 0.6667, 0.3714], ["N", 0.3333, 1.0, 0.3714], ["N", 0.1667, 0.1667, 0.3714], ["N", 0.3333, 0.5, 0.3714], ["N", 0.5, 0.8333, 0.3714], ["N", 0.5, 0.3333, 0.3714], ["N", 0.6667, 0.6667, 0.3714], ["N", 0.8333, 1.0, 0.3714], ["N", 0.6667, 0.1667, 0.3714], ["N", 0.8333, 0.5, 0.3714], ["N", 0.0, 0.8333, 0.3714], ["N", 1.0, 0.3333, 0.3714], ["H", 0.3333, 1.0, 0.3492], ["H", 0.1667, 0.1667, 0.3492], ["H", 0.3333, 0.5, 0.3492], ["H", 0.5, 0.8333, 0.3492], ["H", 0.6667, 0.6667, 0.3492], ["H", 0.6667, 0.1667, 0.3492], ["H", 0.8333, 0.5, 0.3492], ["H", 0.0, 0.8333, 0.3492], ["H", 1.0, 0.3333, 0.3492], ["Ga", 0.0024, 0.4993, 0.0008], ["Ga", 0.1735, 0.8312, 0.9992], ["Ga", 0.9968, 0.9996, 0.9977], ["Ga", 0.1669, 0.3316, 0.9996], ["Ga", 0.3341, 0.6658, 0.9984], ["Ga", 0.331, 0.1623, 0.0005], ["Ga", 0.5005, 0.4972, 0.0012], ["Ga", 0.6645, 0.834, 0.9972], ["Ga", 0.503, 0.0092, 0.0], ["Ga", 0.6741, 0.3446, 0.9998], ["Ga", 0.8343, 0.6713, 0.9997], ["Ga", 0.8291, 0.1692, 0.9972], ["N", 0.1707, 0.6654, 0.014], ["N", 0.3339, 0.9991, 0.0147], ["N", 0.1632, 0.1643, 0.0135], ["N", 0.3326, 0.5002, 0.0135], ["N", 0.4997, 0.8359, 0.0121], ["N", 0.5, 0.3305, 0.014], ["N", 0.6663, 0.6692, 0.0134], ["N", 0.8308, 0.0006, 0.0117], ["N", 0.6699, 0.1739, 0.0138], ["N", 0.8403, 0.5089, 0.0146], ["N", 0.0057, 0.8379, 0.0124], ["N", 0.9992, 0.33, 0.0134], ["Ga", 0.1676, 0.6668, 0.0564], ["Ga", 0.3334, 0.9997, 0.0567], ["Ga", 0.1657, 0.166, 0.0562], ["Ga", 0.3327, 0.5002, 0.0563], ["Ga", 0.5, 0.8335, 0.0556], ["Ga", 0.5002, 0.3325, 0.0565], ["Ga", 0.6671, 0.6677, 0.0562], ["Ga", 0.833, 0.0003, 0.0553], ["Ga", 0.6677, 0.168, 0.0562], ["Ga", 0.8344, 0.5015, 0.0567], ["Ga", 0.0014, 0.8346, 0.0557], ["Ga", 0.9995, 0.3323, 0.0561], ["N", 0.0, 0.5, 0.0706], ["N", 0.1667, 0.8333, 0.0706], ["N", 0.0, 0.0, 0.0706], ["N", 0.1667, 0.3333, 0.0706], ["N", 0.3333, 0.6667, 0.0706], ["N", 0.3333, 0.1667, 0.0706], ["N", 0.5, 0.5, 0.0706], ["N", 0.6667, 0.8333, 0.0706], ["N", 0.5, 0.0, 0.0706], ["N", 0.6667, 0.3333, 0.0706], ["N", 0.8333, 0.6667, 0.0706], ["N", 0.8333, 0.1667, 0.0706], ["Ga", 0.0, 0.5, 0.1133], ["Ga", 0.1667, 0.8333, 0.1133], ["Ga", 0.0, 0.0, 0.1133], ["Ga", 0.1667, 0.3333, 0.1133], ["Ga", 0.3333, 0.6667, 0.1133], ["Ga", 0.3333, 0.1667, 0.1133], ["Ga", 0.5, 0.5, 0.1133], ["Ga", 0.6667, 0.8333, 0.1133], ["Ga", 0.5, 0.0, 0.1133], ["Ga", 0.6667, 0.3333, 0.1133], ["Ga", 0.8333, 0.6667, 0.1133], ["Ga", 0.8333, 0.1667, 0.1133], ["N", 0.1667, 0.6667, 0.1273], ["N", 0.3333, 1.0, 0.1273], ["N", 0.1667, 0.1667, 0.1273], ["N", 0.3333, 0.5, 0.1273], ["N", 0.5, 0.8333, 0.1273], ["N", 0.5, 0.3333, 0.1273], ["N", 0.6667, 0.6667, 0.1273], ["N", 0.8333, 1.0, 0.1273], ["N", 0.6667, 0.1667, 0.1273], ["N", 0.8333, 0.5, 0.1273], ["N", 0.0, 0.8333, 0.1273], ["N", 1.0, 0.3333, 0.1273], ["Ga", 0.1667, 0.6667, 0.17], ["Ga", 0.3333, 1.0, 0.17], ["Ga", 0.1667, 0.1667, 0.17], ["Ga", 0.3333, 0.5, 0.17], ["Ga", 0.5, 0.8333, 0.17], ["Ga", 0.5, 0.3333, 0.17], ["Ga", 0.6667, 0.6667, 0.17], ["Ga", 0.8333, 1.0, 0.17], ["Ga", 0.6667, 0.1667, 0.17], ["Ga", 0.8333, 0.5, 0.17], ["Ga", 0.0, 0.8333, 0.17], ["Ga", 1.0, 0.3333, 0.17], ["N", 0.0, 0.5, 0.1839], ["N", 0.1667, 0.8333, 0.1839], ["N", 0.0, 0.0, 0.1839], ["N", 0.1667, 0.3333, 0.1839], ["N", 0.3333, 0.6667, 0.1839], ["N", 0.3333, 0.1667, 0.1839], ["N", 0.5, 0.5, 0.1839], ["N", 0.6667, 0.8333, 0.1839], ["N", 0.5, 0.0, 0.1839], ["N", 0.6667, 0.3333, 0.1839], ["N", 0.8333, 0.6667, 0.1839], ["N", 0.8333, 0.1667, 0.1839], ["Ga", 0.0, 0.5, 0.2266], ["Ga", 0.1667, 0.8333, 0.2266], ["Ga", 0.0, 0.0, 0.2266], ["Ga", 0.1667, 0.3333, 0.2266], ["Ga", 0.3333, 0.6667, 0.2266], ["Ga", 0.3333, 0.1667, 0.2266], ["Ga", 0.5, 0.5, 0.2266], ["Ga", 0.6667, 0.8333, 0.2266], ["Ga", 0.5, 0.0, 0.2266], ["Ga", 0.6667, 0.3333, 0.2266], ["Ga", 0.8333, 0.6667, 0.2266], ["Ga", 0.8333, 0.1667, 0.2266], ["N", 0.1667, 0.6667, 0.2406], ["N", 0.3333, 1.0, 0.2406], ["N", 0.1667, 0.1667, 0.2406], ["N", 0.3333, 0.5, 0.2406], ["N", 0.5, 0.8333, 0.2406], ["N", 0.5, 0.3333, 0.2406], ["N", 0.6667, 0.6667, 0.2406], ["N", 0.8333, 1.0, 0.2406], ["N", 0.6667, 0.1667, 0.2406], ["N", 0.8333, 0.5, 0.2406], ["N", 0.0, 0.8333, 0.2406], ["N", 1.0, 0.3333, 0.2406], ["H", 0.3333, 1.0, 0.2628], ["H", 0.1667, 0.1667, 0.2628], ["H", 0.3333, 0.5, 0.2628], ["H", 0.5, 0.8333, 0.2628], ["H", 0.6667, 0.6667, 0.2628], ["H", 0.6667, 0.1667, 0.2628], ["H", 0.8333, 0.5, 0.2628], ["H", 0.0, 0.8333, 0.2628], ["H", 1.0, 0.3333, 0.2628], ["Y", 0.3428, 0.4608, 0.6787], ["Zn", 0.5174, 0.3356, 0.6776], ["Zn", 0.878, 0.5812, 0.8157], ["O", 0.4637, 0.6429, 0.7121], ["Y", 0.1494, 0.9591, 0.9346], ["O", 0.6326, 0.9019, 0.8377], ["Y", 0.9001, 0.4324, 0.7518], ["Y", 0.1947, 0.754, 0.8683], ["Y", 0.6151, 0.619, 0.7371], ["Zn", 0.5298, 0.3243, 0.761], ["O", 0.978, 0.9959, 0.9548], ["O", 0.3559, 0.1917, 0.6534], ["O", 0.8314, 0.1575, 0.6521], ["O", 0.1637, 0.9762, 0.7139], ["O", 0.6081, 0.0367, 0.9005], ["O", 0.8809, 0.5965, 0.7727], ["Y", 0.5003, 0.8209, 0.6856], ["O", 0.3585, 0.1906, 0.7807], ["O", 0.0076, 0.6644, 0.7073], ["O", 0.9961, 0.2728, 0.9009], ["O", 0.6053, 0.6257, 0.903], ["O", 0.8432, 0.6805, 0.6547], ["O", 0.8236, 0.8142, 0.7265], ["O", 0.3099, 0.7766, 0.8224], ["Zn", 0.5186, 0.9496, 0.8623], ["O", 0.9354, 0.3459, 0.7934], ["Y", 0.9172, 0.8062, 0.7718], ["O", 0.4069, 0.6212, 0.7779], ["Y", 0.7029, 0.2223, 0.8128], ["O", 0.6796, 0.0433, 0.778], ["O", 0.865, 0.757, 0.8203], ["O", 0.6522, 0.0001, 0.7125], ["O", 0.5525, 0.5619, 0.8392], ["Y", 0.5075, 0.8313, 0.7954], ["Y", 0.552, 0.078, 0.744], ["O", 0.1336, 0.584, 0.7592], ["Y", 0.9184, 0.4206, 0.8688], ["O", 0.1954, 0.1325, 0.9003], ["Y", 0.3774, 0.395, 0.8087], ["O", 0.0803, 0.5788, 0.8994], ["O", 0.1993, 0.8237, 0.9593], ["Y", 0.3592, 0.1117, 0.8741], ["O", 0.4862, 0.078, 0.8364], ["Y", 0.157, 0.6459, 0.6752], ["O", 0.1652, 0.3348, 0.6514], ["O", 0.8542, 0.9169, 0.8775], ["O", 0.8423, 0.3287, 0.7065], ["Y", 0.3182, 0.0147, 0.6795], ["O", 0.6503, 0.8204, 0.9561], ["O", 0.1931, 0.3369, 0.779], ["Y", 0.1692, 0.2751, 0.8699], ["Y", 0.6195, 0.4508, 0.8744], ["Y", 0.2675, 0.4957, 0.7431], ["O", 0.3644, 0.2854, 0.85], ["Y", 0.7989, 0.8055, 0.926], ["O", 0.9665, 0.0356, 0.7804], ["Y", 0.0015, 0.268, 0.6842], ["O", 0.5635, 0.4938, 0.7775], ["O", 0.5161, 0.4949, 0.6526], ["O", 0.1657, 0.3192, 0.9583], ["O", 0.3174, 0.3408, 0.7213], ["O", 0.1627, 0.479, 0.7008], ["Y", 0.1788, 0.1463, 0.7468], ["O", 0.6692, 0.3337, 0.6525], ["Y", 0.8085, 0.0003, 0.7454], ["Y", 0.8196, 0.5079, 0.682], ["O", 0.3444, 0.6591, 0.9553], ["O", 0.7117, 0.3857, 0.961], ["Y", 0.8113, 0.0863, 0.8834], ["O", 0.8212, 0.1749, 0.9564], ["Zn", 0.9839, 0.1716, 0.944], ["O", 0.9757, 0.779, 0.9063], ["O", 0.2879, 0.9291, 0.9028], ["O", 0.6386, 0.4722, 0.7098], ["Y", 0.1599, 0.4836, 0.9307], ["O", 0.78, 0.426, 0.9002], ["O", 0.7385, 0.421, 0.8377], ["O", 0.4867, 0.4789, 0.9616], ["O", 0.3279, 0.8293, 0.7037], ["O", 0.9804, 0.4873, 0.6523], ["O", 0.501, 0.2724, 0.9045], ["Zn", 0.0078, 0.8881, 0.8706], ["O", 0.1592, 0.8346, 0.6537], ["Y", 0.4408, 0.6153, 0.871], ["O", 0.9976, 0.1496, 0.7231], ["Y", 0.6537, 0.2161, 0.9328], ["O", 0.6731, 0.2816, 0.7656], ["Y", 0.3571, 0.3124, 0.9331], ["O", 0.0036, 0.1455, 0.8384], ["O", 0.8433, 0.6949, 0.9596], ["Y", 0.4027, 0.865, 0.9321], ["Zn", 0.5072, 0.6374, 0.9424], ["O", 0.5027, 0.1633, 0.7052], ["O", 0.8022, 0.2131, 0.8513], ["O", 0.0372, 0.5897, 0.837], ["O", 0.1351, 0.9082, 0.7724], ["Y", 0.1717, 0.5557, 0.8063], ["Y", 0.6748, 0.167, 0.6778], ["O", 0.991, 0.0014, 0.6546], ["Y", 0.295, 0.9792, 0.8058], ["O", 0.702, 0.8001, 0.7801], ["Y", 0.9694, 0.8549, 0.6861], ["O", 0.2551, 0.4697, 0.8394], ["Zn", 0.0166, 0.2241, 0.799], ["O", 0.021, 0.5015, 0.961], ["O", 0.3863, 0.9128, 0.7684], ["O", 0.3031, 0.1387, 0.9609], ["O", 0.1688, 0.9312, 0.8477], ["O", 0.4986, 0.9855, 0.6539], ["O", 0.3075, 0.4482, 0.9017], ["Y", 0.1843, 0.7921, 0.7407], ["O", 0.3926, 0.7706, 0.8848], ["Y", 0.8373, 0.9396, 0.8251], ["Y", 0.9095, 0.5726, 0.9347], ["Zn", 0.6646, 0.6403, 0.8064], ["O", 0.5124, 0.0388, 0.9602], ["O", 0.3519, 0.6619, 0.6534]]}, "definitions": "The barrier for holes is the channel's valence edge less the insulator's, and that for electrons is the insulator's conduction edge less the channel's. By our own rule, the glass's valence edge passes over one filled level for every 20 anions, which in oxides usually puts it 0.2 to 0.7 eV under the highest, and with nitrogen can put it further. Its conduction edge passes over up to as many empty levels that are spread over fewer than ten atoms.", "run_times": ["r²SCAN and HSE06 on the channel's crystal (4 atoms): 11 s on 16 vCPUs (Intel Xeon).", "melt, quench and vibrations of the glass with PET-MAD, 6 runs (108 atoms): 1,676 to 2,705 s each on 4 vCPUs (AMD EPYC).", "r²SCAN relaxation of the glass in the DFT code, 6 runs (108 atoms): 111 to 340 s each on 16 vCPUs (Intel Xeon).", "levels of the glass in the DFT code, once with HSE06 and twice with dielectric-dependent PBE0, 6 runs (108 atoms): 413 to 805 s each on 16 vCPUs (Intel Xeon).", "melt and quench of the insulator on the channel with PET-MAD, 10 runs (285 atoms): 758 to 1,518 s each on 16 vCPUs (AMD EPYC, Intel Xeon).", "r²SCAN relaxation of the stack in the DFT code, 10 runs (375 atoms): 410 to 1,072 s each on 16 vCPUs (Intel Xeon)."]}